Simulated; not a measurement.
{"formula": "HfIr2Si2", "space_group": "I4/mmm", "property": "Bader charges", "method": {"name": "r²SCAN, with Bader's analysis of the density", "program": "our DFT code", "known_error": "In our tests on over 100 crystals, our DFT code's and VASP's mean charges of an element differed by 0.01 e in the median, and by about 0.3 e at most, in perchlorates, where our DFT code's match a calculation with all the electrons."}, "notes": ["A Bader charge is not an oxidation state: in a salt it's usually smaller, and in an alloy it also counts how the atoms share the space.", "Our own script averages the atoms' charges, and gives any maximum of the density on a bond between two like atoms of a non-metal or metalloid to those atoms.", "Electrons between the atoms, as in an electride, count as an atom's unless the density has a maximum there.", "The values leave out spin–orbit coupling."], "structure": {"cell": {"a": 3.957, "c": 9.78}, "sites": [["Hf", "2a", 0, 0, 0], ["Ir", "4d", 0, 0.5, 0.25], ["Si", "4e", 0, 0, 0.3841]], "relaxed_in": "r²SCAN", "starting_structure": "a calculated one from the Open Quantum Materials Database"}, "values": {"mean_charges_e": {"Hf": 1.84, "Ir": -1.73, "Si": 0.81}, "mean_basin_volumes_Å3": {"Hf": 13.9, "Ir": 20.4, "Si": 10.9}}, "ground_state": {"method": "r²SCAN", "program": "our DFT code", "energy_above_hull_meV_per_atom": 82, "magnetic_order": "none"}, "run_times": {"this_property": ["Our DFT code, r²SCAN single point with Bader charges (5 atoms, 1,125 k-points): 18 s on 4 vCPUs (AMD EPYC)."]}}